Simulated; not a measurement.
{"formula": "HfCoRuIn", "space_group": "F-43m", "property": "orbital make-up of the electronic states", "method": {"name": "r²SCAN, with Löwdin's projections of the states", "program": "our DFT code", "known_error": "In our tests on 61 crystals, our DFT code and VASP agreed within 0.05 eV on a centre and 1 point on a share nine times in ten, but another choice of orbitals often changes a share by 10 to 60% of itself, and typically moves a centre by 0.1 eV, or by 0.3 for an early metal's d and 0.7 for a metal's p."}, "notes": ["Our DFT code projects the states on free atoms' orbitals, made orthogonal by Löwdin's method, and our own script averages over energy, so counts and shares are approximate.", "A shell's centre is the mean energy of the middle 80% of its filled states, over all its element's atoms, and its marks are the means around their 10% and 90% points. Its count includes its share of the bonds, so a formally empty shell has one too.", "Energies are from the Fermi level, and states are counted down to −12 eV, or −17 for Hf 5d, In 5s and In 5p. A shell may have gaps between its marks, so its centre is a mean and needn't be a level. Weight in a distant band can pull a mark far out, and the centre too.", "Densities of states are of both spins, and are converged to about 5%, except beside narrow peaks and in dips. Those at the Fermi level are averaged over about 0.1 eV, so beside a steep edge they take in its tail.", "The rest of the states lies in shells that aren't named, such as most elements' outer s, or in no orbital, as between the atoms. Most metals' empty p shells aren't projected on, so their neighbours' counts and shares take in part of that weight.", "These states are calculated without spin–orbit coupling, which would split Hf 5d and In 5p.", "The remaining notes are on the crystal's structure and ground state.", "r²SCAN puts the magnetic metals Cr, Fe and Co too low in energy beside many of their compounds, so one that has been made can seem unstable, most of all where that element is among its competing phases.", "A non-collinear magnetic order, of which none was calculated, may be lower.", "r²SCAN can give a metal moments that are too large, or that the real one lacks, and can choose the wrong order."], "caution": "Some of these results are doubtful; see the notes after them.", "structure": {"cell": {"a": 6.334}, "sites": [["Hf", "4a", 0, 0, 0], ["Co", "4c", 0.25, 0.25, 0.25], ["Ru", "4d", 0.75, 0.75, 0.75], ["In", "4b", 0.5, 0.5, 0.5]], "relaxed_in": "r²SCAN", "starting_structure": "a calculated one from the Open Quantum Materials Database"}, "values": {"filled_shells": {"Hf 5d": {"electrons_per_atom": 3.0, "centre_eV": -2.9, "lower_mark_eV": -5.9, "upper_mark_eV": -1.1}, "Co 3d": {"electrons_per_atom": 7.9, "centre_eV": -2.17, "lower_mark_eV": -3.5, "upper_mark_eV": -1.2}, "Ru 4d": {"electrons_per_atom": 7.5, "centre_eV": -2.5, "lower_mark_eV": -4.4, "upper_mark_eV": -1.3}, "In 5s": {"electrons_per_atom": 1.1, "centre_eV": -7.04, "lower_mark_eV": -8.5, "upper_mark_eV": -2.9}, "In 5p": {"electrons_per_atom": 2.4, "centre_eV": -3.61, "lower_mark_eV": -5.9, "upper_mark_eV": -1.1}}, "states_at_the_fermi_level_per_eV_per_atom": 0.14, "mean_states_per_eV_per_atom_in_ranges_from_the_fermi_level": {"−1.5 to 0 eV": 0.71, "−0.3 to 0 eV": 0.061, "0 to 0.3 eV": 1.07, "0 to 1.5 eV": 0.66}, "shares_at_the_fermi_level_percent": {"Co 3d": 39, "Ru 4d": 30, "Hf 5d": 18, "In 5p": 8, "the rest": 5}, "states_at_the_fermi_level_per_eV_per_atom_of_its_element": {"Hf 5d": 0.098, "Co 3d": 0.22, "Ru 4d": 0.17, "In 5s": 0.002, "In 5p": 0.042}}, "ground_state": {"method": "r²SCAN", "program": "our DFT code", "energy_above_hull_meV_per_atom": 88, "magnetic_order": "antiferromagnetic"}, "notes_on_the_results": {"notes": ["Averaged over about 0.1 eV, the curve that gives the ranges' means has 0.292 at its own Fermi level, so the figures at the Fermi level depend much on how the states are smeared and sampled.", "Within 1.5 eV of the Fermi level the density of states, per eV and atom and averaged over about 0.1 eV, is highest (1.74) at the lower end of that range. Within 1.5 eV of the Fermi level it is lowest (0.028) at +0.75 eV."]}, "run_times": {"this_property": ["Our DFT code, r²SCAN single point with density of states, 2 runs (8 atoms, 9×9×9 k-mesh, 17×17×17 k-mesh for the density of states, spin-polarised): 2.1 to 2.8 min each on 16 vCPUs (AMD EPYC)."]}}